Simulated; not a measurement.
{"formula": "Ru2SnGe", "space_group": "P4/mmm", "property": "optical response and colour of a metal", "method": {"name": "r²SCAN", "program": "dft", "known_error": "In our tests on 21 metals, its reflectance near 633 nm missed the measured one by 4 percentage points in the median, but by 19 to 28 in copper, TiN and AuAl₂, and in an earlier test by 38 in VN."}, "notes": ["The spectrum is that of independent particles, without local fields or spin–orbit coupling. The free electrons' damping isn't calculated, but taken as 0.1 eV. The transitions between bands are smeared by 0.1 eV, and their lifetimes, which would smooth peaks and dips, are left out.", "A reflectance is a flat surface's at normal incidence, and the colour is that of its mirror reflection in daylight. They and ε are means over polarisations. The film is free-standing and has that mean ε, and the sunlight is AM1.5G. The sphere is far smaller than the wavelength, and a value for a range is a mean over photon energy. The dip is the lowest clear local minimum from 390 to 750 nm, and its place is only rough.", "The lowest plasmon is taken as the first energy at which ε₁ rises through zero with an ε₂ under 2, or under 5 if that zero is sharp. The strongest peak of energy loss can lie far higher. Over 8 eV ε₁ often grazes zero, so the plasmon can be many eV wide, and another zero could have counted. Its energy hasn't been tested against measurement."], "structure": {"cell": {"a": 3.094, "c": 6.302}, "sites": [["Ru", "2g", 0, 0, 0.2686], ["Sn", "1c", 0.5, 0.5, 0], ["Ge", "1d", 0.5, 0.5, 0.5]], "relaxed_in": "r²SCAN", "starting_structure": "a calculated one from the Alexandria database"}, "values": {"unscreened_plasma_energy_of_free_electrons_eV": 5.0, "least_unscreened_plasma_energy_over_polarisations_eV": 4.67, "polarisation_of_plasmon_and_onset": "none, as they are those of the mean ε", "lowest_plasmon_eV": 19.87, "interband_onset_eV": null, "reflectance_percent": {"450 nm": 50, "550 nm": 55, "633 nm": 49, "650 nm": 48}, "permittivity_at_633_nm": {"ε1": 6.8, "ε2": 19}, "dip_in_reflectance": {"wavelength_nm": 420, "reflectance_percent": 45}, "interband_ε2": {"0.5 eV": 59, "0.75 eV": 25, "1 eV": 18, "1.25 eV": 19, "1.5 eV": 17, "2 eV": 19, "3 eV": 13, "5 eV": 7.6}, "colour_CIELAB": {"L*": 78, "a*": -6, "b*": 3, "C*": 7}, "sunlight_absorbed_by_an_opaque_piece_percent": 43, "daylight_through_a_10_nm_film_percent": 20, "width_of_hyperbolic_range_eV": 0.0, "absorption_of_a_small_sphere_in_water_um2_per_um3": {"400 to 700 nm": 14, "700 to 1350 nm": 7.0}, "mean_interband_ε2_from_800_to_2500_nm": 24}, "ground_state": {"method": "r²SCAN", "program": "dft", "energy_above_hull_meV_per_atom": 92, "magnetic_order": "none"}, "notes_on_the_results": {"notes": ["The free electrons' plasma energy is 5.00 eV (5.2 across c and 4.7 along c). The mean ε₁ first rises through zero at 1.50 eV, but with an ε₂ of 18 that is too damped to count as a plasmon. The lowest zero that is sharp, or has little loss, is the plasmon at 19.87 eV.", "Up to 8 eV, the mean ε₂ of the transitions between bands has local peaks of 24 at 2.2 eV and 19 at 6.7 eV. It is already over 1 at 0.3 eV, the lowest energy that is looked at, so no onset is given. A clear window, in which it stays under 1 just above the plasmon, is looked for only where the plasmon lies under 5 eV.", "At 633 nm, depending on the polarisation, it reflects 48% across c and 51% along c, a contrast of 3 points.", "Between 0.5 and 5 eV, a small sphere of it in water absorbs with its most prominent peak at 4.08 eV, where its cross-section for each volume is 46 μm² per μm³ and ε is 0.31 + 7.6i for the polarisation that absorbs most. The sphere's plasmon needs ε₁ near −3.5 and a small ε₂.", "From 3.24 eV to 3.57 eV, ε₁ is negative for one polarisation and positive for another, and that is the widest of several such stretches. But to count as hyperbolic it has to be larger in size than ε₂ in both, and no such range is 0.05 eV wide. Within that stretch it comes nearest at 3.49 eV, where ε is 1.5 + 15i across c and −1.3 + 14i along c."]}, "run_times": {"this_property": ["r²SCAN single point with independent-particle optics (4 atoms, 968 k-points, 484-point k-mesh for the optics, 61 bands, k·p interpolation between the k-points): 60 s on 4 vCPUs (Intel Xeon)."]}}